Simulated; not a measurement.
{"formula": "Ba2Zn2Ga3", "space_group": "C2/m", "property": "Bader charges", "method": {"name": "r²SCAN, with Bader's analysis of the density", "program": "our DFT code", "known_error": "In our tests on over 100 crystals, our DFT code's and VASP's mean charges of an element differed by 0.01 e in the median, and by about 0.3 e at most, in perchlorates, where our DFT code's match a calculation with all the electrons."}, "notes": ["Sites are numbered by element in the order of the structure's list, and are given only where an element's atoms differ by 0.05 e or more.", "A Bader charge is not an oxidation state: in a salt it's usually smaller, and in an alloy it also counts how the atoms share the space.", "Our own script averages the atoms' charges, and gives any maximum of the density on a bond between two like atoms of a non-metal or metalloid to those atoms.", "Electrons between the atoms, as in an electride, count as an atom's unless the density has a maximum there."], "structure": {"cell": {"a": 12.691, "b": 4.32, "c": 6.932, "beta": 99.44}, "sites": [["Ba", "4i", 0.3263, 0, 0.2738], ["Zn", "4i", 0.4127, 0, 0.8124], ["Ga", "2a", 0, 0, 0], ["Ga", "4i", 0.0658, 0, 0.3727]], "relaxed_in": "r²SCAN", "starting_structure": "a calculated one from the Alexandria database"}, "values": {"mean_charges_e": {"Ba": 1.18, "Zn": -0.4, "Ga": -0.52}, "charges_of_unlike_sites_e": {"Ga1": -0.48, "Ga2": -0.54}, "mean_basin_volumes_Å3": {"Ba": 31.0, "Zn": 24.4, "Ga": 25.5}}, "ground_state": {"method": "r²SCAN", "program": "our DFT code", "energy_above_hull_meV_per_atom": 87, "magnetic_order": "none"}, "run_times": {"this_property": ["Our DFT code, r²SCAN single point with Bader charges (7 atoms, 560 k-points): 14 s on 16 vCPUs (AMD EPYC)."]}}